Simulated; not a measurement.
{"formula": "HgTeF6", "space_group": "P-31c", "property": "relaxed structure and formation energy", "method": {"name": "r²SCAN", "program": "our DFT code", "known_error": "On oxides and halides in our tests, it missed measured formation enthalpies by 0.07 eV per atom and volumes by 1% on average. Its competing phases and elements may have used any of our builds. Put on one zero, their energies agreed within 0.13 meV per atom in nine of ten, but about one magnetic run in fifty ended in another state."}, "notes": ["A learned potential took the relaxation's first steps, and DFT finished it. No distortion of lower symmetry was looked for, except any that an order of spins or orbitals brings, so the crystal may be unstable against one.", "The values with spin–orbit coupling rest on a further run, with no atom moved. All the others leave it out. In our tests on six compounds, our DFT code and VASP differed by 0.01 eV per atom on average in the coupling's effect on the formation energy.", "The hull is built from a list of measured and predicted phases of these elements, in the same method. Most of those were relaxed by a learned potential and then loosely by DFT, which in a few left the potential's cell as it was.", "Our list of phases has no other structure of this formula, so none was compared.", "The gap of a halide in r²SCAN is typically 25 to 35% too narrow, by our tests."], "structure": {"cell": {"a": 5.386, "c": 10.709}, "sites": [["Hg", "2c", "1/3", "2/3", 0.25], ["Te", "2b", 0, 0, 0], ["F", "12i", 0.0165, 0.3172, 0.1151]], "relaxed_in": "r²SCAN", "before_relaxation": {"source": "a calculated one from the Alexandria database", "space_group": "P-31c", "cell": {"a": 5.588, "c": 10.662}, "sites": [["Hg", "2c", "1/3", "2/3", 0.25], ["Te", "2b", 0, 0, 0], ["F", "12i", 0.0268, 0.3145, 0.1149]]}}, "values": {"formation_energy_eV_per_atom": -1.889, "energy_above_hull_meV_per_atom": 111, "cohesive_energy_eV_per_atom": 2.89, "band_gap_eV": 1.94, "gap_is_direct": false, "least_direct_gap_eV": 2.16, "density_g_per_cm3": 5.46, "volume_Å3_per_atom": 16.82, "magnetic_order": "none", "formation_energy_with_spin_orbit_eV_per_atom": -1.869, "band_gap_with_spin_orbit_eV": 1.9, "least_direct_gap_with_spin_orbit_eV": 2.12, "dimensions_of_bonding": 3, "is_polar": false, "nearest_neighbours_Å": {"Te–F": 2.07, "Hg–F": 2.31}, "neighbours": {"Hg": "6 F at 2.31 Å [HgF₆ octahedron, angles 85 to 100°]", "Te": "6 F at 2.07 Å [TeF₆ octahedron]", "F": "1 Te at 2.07 Å and 1 Hg at 2.31 Å (Te–F–Hg 139°)"}, "lowest_mixture_of_other_formulas": [{"formula": "TeF4", "space_group": "P2_12_12_1", "share_of_atoms": 0.625, "formation_energy_eV_per_atom": -2.231, "structure_is_from": "the Materials Project"}, {"formula": "HgF2", "space_group": "Fm-3m", "share_of_atoms": 0.375, "formation_energy_eV_per_atom": -1.614, "structure_is_from": "the Materials Project"}], "energy_above_that_mixture_meV_per_atom": 111}, "notes_on_the_results": {"notes": ["Through its 6 F, Hg shares corners with 6 Te. Through its 6 F, Te shares corners with 6 Hg.", "The formation energy is relative to solid Hg, trigonal Te and F₂ molecules.", "No moments survive from a start with parallel spins.", "The band gap is indirect, from a point near k = (0.65, −0.31, 0.37) to M. The least direct gap lies at M. Here k is in the reciprocal axes of the conventional cell."]}, "run_times": {"relaxation_and_ground_state": ["The learned potential PET-MAD, first guess at the structure, which DFT may not use (16 atoms): 18 s on 4 vCPUs (AMD EPYC).", "Our DFT code, r²SCAN single point, 3 runs (16 atoms): from 19 s (32 k-points) to 38 s (48 k-points, spin-polarised) on 4 vCPUs (Intel Xeon), summing to 83 s.", "Our DFT code, r²SCAN relaxation (16 atoms, 48 k-points, 7 steps): 44 s on 4 vCPUs (Intel Xeon).", "Our DFT code, r²SCAN single point with band energies, 3 runs (16 atoms, 48 k-points): from 20 s (bands at 21 k-points) to 25 s (bands at 36 k-points) on 4 vCPUs (Intel Xeon), summing to 65 s.", "Our DFT code, r²SCAN+SOC single point with band energies (16 atoms, 32 k-points, bands at 8 k-points): 7 s on 16 vCPUs (Intel Xeon).", "Together these used 16 vCPU-minutes."]}}